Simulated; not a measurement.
{"formula": "Tl2DyBiS4", "space_group": "P2/m", "property": "relaxed structure and formation energy", "method": {"name": "r²SCAN+rVV10", "program": "Our DFT code, and our DFT code for spin–orbit coupling"}, "notes": ["A learned potential took the relaxation's first steps, and DFT finished it. No distortion of lower symmetry was looked for, except any that an order of spins or orbitals brings, so the crystal may be unstable against one.", "The values with spin–orbit coupling rest on a further run, with no atom moved. All the others leave it out. In our tests on four compounds of Pb, formation energies lay 0.12 eV per atom below measured enthalpies on average without the coupling, and 0.03 below with it.", "The hull is built from a list of measured and predicted phases of these elements, in the same method. Most of those were relaxed by a learned potential and then loosely by DFT, which in a few left the potential's cell as it was.", "A label such as Tl1 counts that element's sites, in the structure's order.", "Our list of phases has no other structure of this formula, so none was compared.", "Dy is calculated as trivalent, with its 4f electrons held in the core, so their moment and levels are left out. Its PAW file is pslibrary's, regenerated with an added f projector that was set by agreement with VASP.", "Its two gaps alone don't show whether spin–orbit coupling has inverted the bands.", "Without spin–orbit coupling, the gap in r²SCAN+rVV10 of a compound of Pb, Bi or Po can be far wider than the real one, as it is in PbTe and Bi₂Te₃.", "With spin–orbit coupling a gap in r²SCAN+rVV10 is usually too narrow, unless the bands are inverted, so it needn't be nearer the real one than the gap without."], "values": {"formation_energy_eV_per_atom": -1.118, "energy_above_hull_meV_per_atom": 0, "band_gap_eV": 0.98, "gap_is_direct": false, "least_direct_gap_eV": 1.49, "density_g_per_cm3": 7.19, "volume_Å3_per_atom": 26.23, "magnetic_order_without_4f_moments": "none", "formation_energy_with_spin_orbit_eV_per_atom": -1.036, "band_gap_with_spin_orbit_eV": 0.52, "least_direct_gap_with_spin_orbit_eV": 0.9, "dimensions_of_bonding": 3, "is_polar": false, "nearest_neighbours_Å": {"Dy–S": 2.75, "Bi–S": 2.82, "Tl–S": 3.16}, "neighbours": {"Tl1": "6 S (4 at 3.16 and 2 at 3.17 Å) [TlS₆ octahedron, angles 77 to 103°]", "Tl2": "6 S (2 at 3.22 and 4 at 3.23 Å) [TlS₆ octahedron, angles 77 to 103°]", "Dy": "6 S at 2.75 Å [DyS₆ octahedron, angles 86 to 94°]", "Bi": "6 S at 2.82 Å [BiS₆ octahedron, angles 85 to 95°]", "S1": "2 Dy at 2.75 Å, 1 Bi at 2.82 Å and 3 Tl (1 at 3.17 and 2 at 3.23 Å)", "S2": "1 Dy at 2.75 Å, 2 Bi at 2.82 Å and 3 Tl (2 at 3.16 and 1 at 3.22 Å)"}, "lowest_mixture_of_other_formulas": [{"formula": "TlBiS2", "space_group": "R-3m", "share_of_atoms": 0.5, "formation_energy_eV_per_atom": -0.502, "structure_is_from": "the Materials Project"}, {"formula": "TlDyS2", "space_group": "R-3m", "share_of_atoms": 0.5, "formation_energy_eV_per_atom": -1.734, "structure_is_from": "the Materials Project"}], "energy_above_that_mixture_meV_per_atom": 0}, "structure": {"cell": {"a": 7.027, "b": 4.032, "c": 7.758, "beta": 107.37}, "sites": [["Tl", "1a", 0, 0, 0], ["Tl", "1e", 0.5, 0.5, 0], ["Dy", "1f", 0, 0.5, 0.5], ["Bi", "1g", 0.5, 0, 0.5], ["S", "2m", 0.227, 0, 0.7025], ["S", "2n", 0.2561, 0.5, 0.2922]], "relaxed_in": "r²SCAN+rVV10", "before_relaxation": {"source": "a calculated one from the Alexandria database", "space_group": "P2/m", "cell": {"a": 7.111, "b": 4.084, "c": 7.837, "beta": 107.45}, "sites": [["Tl", "1a", 0, 0, 0], ["Tl", "1e", 0.5, 0.5, 0], ["Dy", "1f", 0, 0.5, 0.5], ["Bi", "1g", 0.5, 0, 0.5], ["S", "2m", 0.2259, 0, 0.7002], ["S", "2n", 0.2565, 0.5, 0.2943]]}}, "notes_on_the_results": {"notes": ["Through its 6 S, Tl1 shares edges with 6 Tl, 4 Dy and 2 Bi, and corners with 6 Bi. Through its 6 S, Tl2 shares edges with 6 Tl, 2 Dy and 4 Bi, and corners with 6 Dy. Through its 6 S, Dy shares edges with 6 Tl, 2 Dy and 4 Bi, and corners with 6 Tl. Through its 6 S, Bi shares edges with 6 Tl, 4 Dy and 2 Bi, and corners with 6 Tl.", "The formation energy is relative to hcp Tl, hcp Dy (with weak ferromagnetic 5d moments in r²SCAN+rVV10; another order or stacking of that metal may lie slightly lower), rhombohedral Bi and orthorhombic S₈.", "Formation energies here have false steps from one lanthanide to the next. The energy above the hull mostly cancels these steps. These calculations overstate the lanthanides' contraction. In our r²SCAN tests against measured cells, insulators' volumes were typically 2% too large with Pr or Nd and 1 to 2% too small with Dy to Tm, against 0.5% too large with Y, La or Lu.", "No moments survive from a start with parallel spins.", "The band gap is indirect, from the zone-boundary point k = (0, 0, 0.5) to the zone-boundary point k = (0.5, 0.5, −0.5). The least direct gap lies at Γ. Here k is in the reciprocal axes of the conventional cell.", "The earlier builds can't add it with PAW files that hold 4f electrons in the core. The two runs' gaps are 0.52 eV with the coupling and 0.96 eV without it. The gap with the coupling is given as it stands, so its difference from the ground state's own gap includes the change of PAW data."], "on_the_method": {"known_error": "On compounds with a large volume per atom in our tests, it missed measured formation enthalpies by 0.06 eV per atom and volumes by 1.7% on average. Its competing phases and elements may have used any of our builds. Put on one zero, their energies agreed within 0.13 meV per atom in nine of ten, but about one magnetic run in fifty ended in another state."}}, "run_times": {"relaxation_and_ground_state": ["The learned potential PET-OMat, first guess at the structure, which DFT may not use (8 atoms): 7 s on 4 vCPUs (AMD EPYC).", "Our DFT code, r²SCAN+rVV10 single point (8 atoms, 48 k-points, spin-polarised): 13 s on 4 vCPUs (Intel Xeon).", "Our DFT code, r²SCAN+rVV10 relaxation (8 atoms, 48 k-points, 6 steps): 18 s on 4 vCPUs (Intel Xeon).", "Our DFT code, r²SCAN+rVV10 relaxation (8 atoms, 200 k-points, 4 steps): 18 s on 16 vCPUs (Intel Xeon).", "Our DFT code, r²SCAN+rVV10 single point with band energies (8 atoms, 48 k-points, bands at 112 k-points): 6 s on 16 vCPUs (Intel Xeon).", "Our DFT code, r²SCAN+rVV10 single point with band energies, 2 runs (8 atoms, 48 k-points): 8 s (bands at 11 k-points) and 13 s (bands at 37 k-points) on 4 vCPUs (Intel Xeon).", "Our DFT code, r²SCAN+rVV10 single point with band energies (8 atoms, 32 k-points, bands at 11 k-points): 9 s on 4 vCPUs (Intel Xeon).", "Our DFT code, r²SCAN+rVV10+SOC single point with band energies (8 atoms, 32 k-points, bands at 11 k-points, with a search for the band edges over many further k-points): 2.8 min on 4 vCPUs (Intel Xeon).", "Together these used 22 vCPU-minutes."]}}